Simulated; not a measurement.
{"formula": "ZrNbSi2", "space_group": "Pmc2_1", "property": "relaxed structure and formation energy", "method": {"name": "r²SCAN", "program": "dft", "known_error": "On alloys and other crystals with few anions or none in our tests, it missed measured formation enthalpies by 0.05 eV per atom and volumes by 1.5% on average. Its competing phases and elements may have used any of our builds. Put on one zero, their energies agreed within 0.13 meV per atom in nine of ten, but about one magnetic run in fifty ended in another state."}, "notes": ["A learned potential took the relaxation's first steps, and DFT finished it. No distortion of lower symmetry was looked for, except any that an order of spins or orbitals brings, so the crystal may be unstable against one.", "The hull is built from a list of measured and predicted phases of these elements, in the same method. Most of those were relaxed by a learned potential and then loosely by DFT, which in a few left the potential's cell as it was.", "In our tests the cohesive energies of 22 transition metals missed by 0.4 eV per atom on average, and a compound carries its elements' errors in proportion.", "The states at the Fermi level are averaged over about 0.1 eV.", "A label such as Si1 counts that element's sites, in the structure's order.", "The formation energy is relative to ω-Zr (lower in r²SCAN than its usual form), bcc Nb and diamond Si.", "Our list of phases has no other structure of this formula, so none was compared."], "values": {"formation_energy_eV_per_atom": -0.768, "energy_above_hull_meV_per_atom": 97, "cohesive_energy_eV_per_atom": 6.13, "band_gap_eV": 0.0, "states_at_fermi_level_per_eV_per_atom": 0.45, "unenhanced_sommerfeld_coefficient_mJ_per_K2_per_mol_of_atoms": 1.06, "density_g_per_cm3": 6.07, "volume_Å3_per_atom": 16.44, "magnetic_order": "none", "dimensions_of_bonding": 3, "is_polar": true, "nearest_neighbours_Å": {"Si–Si": 2.42, "Nb–Si": 2.67, "Zr–Si": 2.68}, "neighbours": {"Zr": "7 Si at 2.68 to 2.85 Å, 6 Nb (2 at 3.29, 2 at 3.33 and 2 at 3.38 Å) and 2 Zr at 3.61 Å", "Nb": "7 Si at 2.67 to 2.80 Å and 6 Zr (2 at 3.29, 2 at 3.33 and 2 at 3.38 Å)", "Si1": "2 Si at 2.42 Å (102° apart), 4 Nb (2 at 2.67 and 2 at 2.70 Å) and 3 Zr (1 at 2.68, 1 at 2.79 and 1 at 2.85 Å)", "Si2": "2 Si at 2.42 Å (102° apart), 4 Zr (2 at 2.68 and 2 at 2.70 Å) and 3 Nb (1 at 2.69, 1 at 2.79 and 1 at 2.80 Å)"}, "shortest_distances_of_other_pairs_Å": {"Nb–Nb": 3.63}, "lowest_mixture_of_other_formulas": [{"formula": "Zr2Nb3Si4", "space_group": "P2_1/c", "share_of_atoms": 0.562, "formation_energy_eV_per_atom": -0.923, "structure_is_from": "Alexandria"}, {"formula": "ZrSi", "space_group": "Cmcm", "share_of_atoms": 0.25, "formation_energy_eV_per_atom": -0.98, "structure_is_from": "the Materials Project"}, {"formula": "NbSi2", "space_group": "P6_422", "share_of_atoms": 0.188, "formation_energy_eV_per_atom": -0.535, "structure_is_from": "the Materials Project"}], "energy_above_that_mixture_meV_per_atom": 97}, "structure": {"cell": {"a": 3.764, "b": 5.171, "c": 6.759}, "sites": [["Zr", "2a", 0, 0.1223, 0], ["Nb", "2b", 0.5, 0.3716, 0.3518], ["Si", "2a", 0, 0.3899, 0.632], ["Si", "2b", 0.5, 0.1187, 0.7184]], "relaxed_in": "r²SCAN", "before_relaxation": {"source": "a calculated one from the Alexandria database", "space_group": "Pmc2_1", "cell": {"a": 3.773, "b": 5.187, "c": 6.796}, "sites": [["Zr", "2a", 0, 0.1225, 0], ["Nb", "2b", 0.5, 0.3706, 0.3516], ["Si", "2a", 0, 0.3908, 0.6316], ["Si", "2b", 0.5, 0.1173, 0.7185]]}}, "notes_on_the_results": {"notes": ["No lower state came from starting with parallel or opposed spins."]}, "run_times": {"relaxation_and_ground_state": ["The learned potential PET-MAD, first guess at the structure, which DFT may not use (8 atoms): 9 s on 4 vCPUs (Intel Xeon).", "r²SCAN single point, 9 runs (8 atoms): from 7 s (256 k-points, light settings) to 21 s (660 k-points) on 4 vCPUs (AMD EPYC), summing to 2.0 min.", "r²SCAN single point, 4 runs (16 atoms, spin-polarised, light settings): from 9 s to 14 s (both of those: 120 k-points) on 16 vCPUs (AMD EPYC), summing to 49 s.", "r²SCAN relaxation, 2 runs (8 atoms): 8 s (280 k-points, 6 steps) and 12 s (660 k-points, 4 steps) on 16 vCPUs (AMD EPYC).", "r²SCAN single point with band energies (8 atoms, 360 k-points, bands at 290 k-points): 10 s on 16 vCPUs (AMD EPYC).", "Together these used 30 vCPU-minutes."]}}